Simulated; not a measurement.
{"formula": "C15H16N4O2", "space_group": "P-1", "property": "Bader charges", "method": {"name": "r²SCAN+rVV10, with Bader's analysis of the density", "program": "our DFT code", "known_error": "In our tests on over 100 crystals, our DFT code's and VASP's mean charges of an element differed by 0.01 e in the median, and by about 0.3 e at most, in perchlorates, where our DFT code's match a calculation with all the electrons."}, "notes": ["Sites are numbered by element in the order of the structure's list, and are given only where an element's atoms differ by 0.05 e or more.", "A Bader charge is not an oxidation state: in a salt it's usually smaller, and in an alloy it also counts how the atoms share the space.", "Our own script averages the atoms' charges, and gives any maximum of the density on a bond between two like atoms of a non-metal or metalloid to those atoms.", "The remaining notes are on the crystal's structure and ground state.", "In a crystal of molecules, the gap in r²SCAN+rVV10 was typically 35 to 45% narrower than by G₀W₀ in our tests."], "values": {"mean_charges_e": {"C": 0.28, "H": 0.22, "O": -1.24, "N": -1.31}, "charges_of_unlike_sites_e": {"C1": -0.02, "C2": 0.35, "C3": 1.09, "C4": -0.03, "C5": -0.04, "C6": -0.04, "C7": 0.42, "C8": -0.01, "C9": -0.03, "C10": 0.35, "C11": 0.42, "C12": 0.74, "C13": -0.03, "C14": 1.05, "C15": -0.03, "H1": 0.16, "H2": 0.05, "H3": 0.1, "H4": 0.06, "H5": 0.06, "H6": 0.1, "H7": 0.08, "H8": 0.61, "H9": 0.12, "H10": 0.09, "H11": 0.2, "H12": 0.59, "H13": 0.05, "H14": 0.63, "H15": 0.07, "H16": 0.57}, "mean_basin_volumes_Å3": {"C": 9.8, "H": 5.0, "O": 20.5, "N": 13.2}}, "structure": {"cell": {"a": 8.147, "b": 8.948, "c": 10.46, "alpha": 99.32, "beta": 103.28, "gamma": 114.97}, "sites": [["C", "2i", 0.0137, 0.2832, 0.0111], ["C", "2i", 0.0293, 0.8328, 0.9122], ["C", "2i", 0.041, 0.9817, 0.762], ["C", "2i", 0.1339, 0.7529, 0.1066], ["C", "2i", 0.17, 0.4011, 0.6977], ["C", "2i", 0.1888, 0.5669, 0.7359], ["C", "2i", 0.2111, 0.9783, 0.9501], ["C", "2i", 0.1956, 0.3382, 0.5776], ["C", "2i", 0.2353, 0.6771, 0.6552], ["C", "2i", 0.2431, 0.4499, 0.4981], ["C", "2i", 0.2648, 0.6174, 0.5355], ["C", "2i", 0.2725, 0.2831, 0.2922], ["C", "2i", 0.3146, 0.8993, 0.1475], ["C", "2i", 0.3295, 0.5874, 0.3478], ["C", "2i", 0.3554, 0.0142, 0.0704], ["H", "2i", 0.0126, 0.9857, 0.328], ["H", "2i", 0.1082, 0.6657, 0.1692], ["H", "2i", 0.1535, 0.3958, 0.0398], ["H", "2i", 0.1346, 0.3199, 0.7641], ["H", "2i", 0.1687, 0.6097, 0.8314], ["H", "2i", 0.183, 0.2107, 0.5499], ["H", "2i", 0.2501, 0.8055, 0.6837], ["H", "2i", 0.2836, 0.9, 0.4574], ["H", "2i", 0.3274, 0.219, 0.3568], ["H", "2i", 0.3596, 0.3237, 0.2268], ["H", "2i", 0.373, 0.609, 0.2587], ["H", "2i", 0.4198, 0.095, 0.5152], ["H", "2i", 0.4247, 0.922, 0.2408], ["H", "2i", 0.4207, 0.2694, 0.8823], ["H", "2i", 0.4945, 0.127, 0.1004], ["H", "2i", 0.5335, 0.5417, 0.096], ["O", "2i", 0.2849, 0.0101, 0.4865], ["O", "2i", 0.4707, 0.6124, 0.0919], ["N", "2i", 0.0772, 0.1601, 0.2083], ["N", "2i", 0.2138, 0.0676, 0.8534], ["N", "2i", 0.2854, 0.4351, 0.3773], ["N", "2i", 0.3202, 0.7002, 0.4395]], "relaxed_in": "r²SCAN+rVV10", "starting_structure": "a measured one from the Crystallography Open Database"}, "ground_state": {"method": "r²SCAN+rVV10", "program": "our DFT code", "energy_above_hull_meV_per_atom": 168, "magnetic_order": "none"}, "notes_on_the_results": {"notes": ["The remaining notes are on the crystal's structure and ground state.", "Its volume ends 7% smaller than in the measured structure from which it began. The calculation leaves out thermal and zero-point expansion."]}, "run_times": {"this_property": ["Our DFT code, r²SCAN+rVV10 single point with Bader charges (74 atoms, 75 k-points): 90 s on 16 vCPUs (Intel Xeon)."]}}